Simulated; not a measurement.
{"formula": "FrRb2PtO4", "space_group": "Immm", "property": "magnetocrystalline anisotropy and orbital moments", "method": {"name": "r²SCAN with spin–orbit coupling, in the projected form, by second variation, and then self-consistently, without the spins' canting", "program": "dft", "known_error": "Our tests hardly cover such a crystal, and so don't give its error. r²SCAN has no unique form for spins that can tilt. On 60 random magnets with small cells, in the DFT code but with older PAW data and coarser k-meshes, the spin–orbit part in its multicollinear form, which we trust less, differed from the projected form's by a median of 21%, and had the other sign for 6."}, "notes": ["With 4d and 5d ions we have set three insulators against measurements, whose sizes are uncertain by a factor of two or three. For SrRu₂O₆ and NaOsO₃ r²SCAN gave the measured easy axis, but a smaller size, by up to about five times, or fifteen with canting left out. For (NH₄)₂ReF₆, with rubidium standing in for its ammonium, it gave about twice the size that a powder's susceptibility suggests, and the other sign.", "The anisotropy is for 0 K, and includes the dipolar energy. We haven't tested the orbital moments against measurements.", "The remaining notes are on the crystal's structure and ground state.", "Nearly all the compounds of Fr from which the hull is built are copies of like elements' compounds, so a missing competing phase is likelier than usual.", "With spin–orbit coupling a gap in r²SCAN is usually too narrow, so it needn't be nearer the real one than the gap without.", "The magnetic orders were compared without spin–orbit coupling, which is strong on Pt, and can change which is lowest.", "r²SCAN can choose the wrong magnetic order, or give one to a crystal that really has none."], "caution": "Some of these results are doubtful; see the notes after them.", "structure": {"cell": {"a": 4.289, "b": 6.647, "c": 12.372}, "sites": [["Fr", "2a", 0, 0, 0], ["Rb", "4j", 0.5, 0, 0.2741], ["Pt", "2c", 0.5, 0.5, 0], ["O", "8l", 0, 0.1998, 0.3915]], "relaxed_in": "r²SCAN", "starting_structure": "a guess, made by putting other elements into another crystal's structure, with its cell estimated from like compounds, by learned potentials and a fit to DFT's volumes"}, "values": {"anisotropy_constant_MJ_per_m3": 15.3, "anisotropy_energy_meV_per_magnetic_atom": 17, "easy_axis": "a", "hard_axis": "c", "direction_is_clear_of_the_known_error": null, "orbital_moments_μB": {"spins along a": {"Pt": -0.002, "O": 0.029}, "spins along b": {"Pt": 0.176, "O": 0.001}}}, "ground_state": {"method": "r²SCAN", "program": "dft", "energy_above_hull_meV_per_atom": 0, "magnetic_order": "antiferromagnetic"}, "notes_on_the_results": {"notes": ["In the calculated order, spins are opposed in all of the Pt–Pt pairs at 4.29 Å. The real crystal's pattern can be another.", "These values may be far off, even in sign, since it is an insulator whose Pt has 4 of one spin's d orbitals, and 1 of the other's, over 80% full.", "Spin–orbit coupling is added to the collinear state by second variation, and then self-consistently. In r²SCAN the spin moments within atomic spheres are Pt ±0.86, O ±0.39 μB. The magnetic atoms are taken to be those of Pt. Without spin–orbit coupling, and on a rough k-mesh, the gap is about 1.0 eV. With the coupling, the narrowest in the self-consistent runs is 0.89 eV.", "The easiest direction comes out as a. Spins along b cost 16.80 meV per magnetic atom more, and along c, the hardest, 18.08. The barrier between the first two is K = 15.26 MJ/m³. The order has less symmetry than the crystal, and this is for the domain whose spins are reversed by the shortest step along [1 1 −1] and kept by that along [111].", "In meV per magnetic atom, the energy along b less that along a is made of +16.71 from spin–orbit coupling in second variation, +0.12 from making it self-consistent and −0.03 from the dipolar fields between the atoms (without a sample's shape). Half the change in each element's spin–orbit energy is Fr −1.14, Rb +0.04, Pt +19.52, O +0.61. That splits what two elements cause together equally between them, and would add up to the first part if second order were exact.", "Orbital moments are means over a site's atoms, projected on orthogonalised (Löwdin) atomic orbitals, in second variation, and positive where parallel to the atom's spin.", "The dipolar part is summed over the spin density of the run without spin–orbit coupling. It leaves out each atom's field on itself, taking an atom to be all the points that lie nearest to it.", "In its projected form, r²SCAN sees the spin density only along the direction that is being tested, so a tilt of the spins away from that direction has no exchange field. Symmetry lets the spins cant when they lie along some of these directions. The projected form leaves out the energy of that canting, which can exceed the whole anisotropy, and reverse its sign. Second variation in the multicollinear form, which includes canting but can also give an ion a false anisotropy, above all one of spin ½, would make the whole energy along b less that along a +16.21 meV per magnetic atom, in place of +16.80.", "The finest k-mesh has 240 points, with a smearing of 0.05 eV. The directions are compared by their free energies at that smearing. The PAW data and the cutoff, of 627 eV, are the defaults of the DFT code.", "The remaining notes are on the crystal's structure and ground state.", "Without a U, the gap in r²SCAN of a compound with moments on an open d shell can be several times too narrow."]}, "run_times": {"this_property": ["r²SCAN single point (16 atoms, 30 k-points, spin-polarised): 31 s on 16 vCPUs (Intel Xeon).", "NumPy and SciPy, dipolar sum over the spin density: 11 s on 16 vCPUs (Intel Xeon).", "r²SCAN single point with force-theorem magnetic anisotropy, continued from the converged state, 2 runs (16 atoms, 30 k-points, spin-polarised): 81 s and 4.3 min (240-point k-mesh for the non-self-consistent bands) on 16 vCPUs (Intel Xeon).", "r²SCAN+SOC single point, 4 runs (16 atoms, 240 k-points, non-collinear): 3.5 to 5.3 min each on 16 vCPUs (Intel Xeon), summing to 17 min.", "r²SCAN single point with force-theorem magnetic anisotropy (16 atoms, 30 k-points, 240-point k-mesh for the non-self-consistent bands, spin-polarised): 2.7 min on 16 vCPUs (Intel Xeon).", "Together these used 7.0 vCPU-hours."]}}